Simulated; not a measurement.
{"material": "GaN, as a (0001) film at -3% biaxial strain", "series": ["Wurtzites, in a cell of 48 formula units, as a film at -3% strain: the host changes", "GaN, in a cell of 48 formula units, as a film: the strain changes"], "method": "Plane-wave PAW DFT in our DFT code, with static nuclei, in a neutral periodic cell of 48 formula units, Ga48N48. Structures were searched with the learned potential PET-MAD, which also proposed the steps, and relaxed on r²SCAN+rVV10's forces at the k-point (¼, ¼, ¼). Values in r²SCAN, PBEsol and LDA are each relaxed again in that functional, on its own lattice, and HSE06's are single points on the r²SCAN+rVV10 structures. Energies, gaps and charges are taken on four k-points that include Γ, after a search for lower electronic states, which also tries spin in the main method, and in the others if the gap is narrow. A gap is between the last filled and the first empty level there, a defect's included. The smooth cutoff is centred at 570 eV, or 510 eV in HSE06. The film is a bulk cell with no surfaces, whose plane is held at this strain from the same composition's stress-free wurtzite phase (positive is tensile). Its height is free. The RPA (with screening to 400 eV) is a single point on r²SCAN's orbitals, with the r²SCAN+rVV10 structures folded back to their small cells (8×8×5 k-points for 4 atoms). Coordinations are Hoppe's effective ones, with their weighted bond lengths. Uniform reversal is a climbing elastic band on which the columns of atoms along c are held in step. The atoms are otherwise free. A barrier is its top over the starting state. That top wasn't tested for a second unstable direction, so a lower way may lie beside it. The polarisation is half the charge that a reversal moves along c, by Berry phases. Those phases, and the images' and the reversed state's energies, are at (¼, ¼, ¼). The steepest slope is the field along c at which the band's own path would run downhill throughout. Nothing is relaxed in a field, so it only estimates the intrinsic coercive field. Real films switch by nuclei and moving walls, at lower fields. The free path holds no atoms, and its barrier depends on the cell's size. It was searched with PET-MAD, on which its way between the saddles rests. The other methods have only the saddle that is highest in the main one.", "known_errors": ["The checks against measurements give mean differences, for r²SCAN+rVV10 unless another method is named. Our marks were set beforehand. A value's is in brackets, and changes between compositions or stresses have to be within 50% of their size, with 80% going the right way.", "The polarisation, against the remanent one of AlScN, AlBN, AlYN, AlGdN, GaScN and ZnMgO films: 7% off on 15 values (mark 10%); the changes are 37% off; 6 of 6 go the right way. This met our marks.", "The steepest slope of a uniform reversal's energy against its polarisation, in stress-free cells, against alloy films' coercive fields: 4.0 times as large on 9 values (mark 50%). This missed our marks. In clamped AlScN it's 6 times. Films switch by nuclei and moving walls.", "That slope's relative changes, against those of coercive fields: the changes are 39% off; 12 of 14 go the right way. This met our marks.", "Barriers have no measured values. Other dopants weren't checked, nor the effects of vacancies.", "VASP's r²SCAN+rVV10 differs by 1% on 6 barriers (of 228 meV per formula unit on average).", "In undoped crystals, on 24 barriers (of 409 meV per formula unit on average), the differences from the RPA are 3% for r²SCAN+rVV10, 4% for r²SCAN, 8% for PBEsol, 4% for LDA and 2% for HSE06.", "The free path is searched twice, the second time harder, and the lower sound one is kept. ", "Our DFT code warns that the Berry phases' mesh is coarse, but 2×2×4 k-points changed 7 polarisations by 0.2% at most.", "Another quasi-random arrangement of the dopants changed 12 uniform barriers by 4% on average, and 19 meV per formula unit at most."], "doubts": ["Some of these results are doubtful; see the notes after them."], "starting_state": {"r²SCAN+rVV10": {"a_A": 3.081, "c_A": 5.251, "c_over_a": 1.704, "mean_u": 0.3686, "least_and_most_buckling_of_a_column_A": [0.69, 0.69], "volume_per_cation_site_A3": 21.59, "by_element": {"Ga": {"coordination": 4.0, "bond_A": 1.915, "bader_charge_e": 1.68}, "N": {"coordination": 4.0, "bond_A": 1.915, "bader_charge_e": -1.68}}, "mean_stress_in_the_plane_GPa": -15.2}, "gap_eV": {"r²SCAN+rVV10": 2.44, "HSE06": 3.37}}, "uniform_reversal": {"by the layered hexagonal structure": {"motion": "Each buckled layer flattens, and buckles the other way.", "barrier_meV_per_formula_unit": {"r²SCAN+rVV10": 720.8, "r²SCAN": 693.8, "PBEsol": 677.0, "LDA": 717.5, "HSE06": 696.8}, "polarisation_uC_per_cm2": {"r²SCAN+rVV10": 147.3, "r²SCAN": 146.3, "PBEsol": 146.5, "LDA": 150.0}, "reversed_state's_energy_meV_per_formula_unit": {"r²SCAN+rVV10": 0.0, "r²SCAN": 0.0, "PBEsol": 0.0, "LDA": 0.0}, "no_field": "In r²SCAN+rVV10, r²SCAN, PBEsol and LDA the band takes another way, or is too irregular for one.", "r²SCAN+rVV10": {"anions'_mean_travel_against_the_cations_A": 1.38, "effective_charge_of_an_anion_over_that_travel_e": -2.88, "images": {"charge_switched_uC_per_cm2": [0.0, 0.0, -0.1, -0.2, 1.7, 10.9, 26.1, 44.3, 63.4, 82.6, 102.7, 124.8, 147.0, 168.5, 186.9, 205.4, 226.6, 246.1, 264.3, 279.9, 290.2, 294.3, 294.8, 294.6], "energy_meV_per_formula_unit": [0.0, 0.1, 1.9, 15.2, 55.6, 153.1, 285.4, 423.9, 542.9, 632.2, 691.2, 718.0, 721.8, 717.9, 699.6, 655.2, 566.3, 450.6, 316.6, 184.7, 88.1, 34.1, 8.3, 0.0], "largest_force_left_eV_per_A": 0.08}}, "top": {"r²SCAN+rVV10": {"a_A": 3.081, "c_A": 5.868, "c_over_a": 1.904, "mean_u": 0.4998, "least_and_most_buckling_of_a_column_A": [0.0, 0.0], "volume_per_cation_site_A3": 24.13, "by_element": {"Ga": {"coordination": 3.2, "bond_A": 1.85, "bader_charge_e": 1.65}, "N": {"coordination": 3.2, "bond_A": 1.849, "bader_charge_e": -1.65}}, "mean_stress_in_the_plane_GPa": -15.0}, "gap_eV": {"r²SCAN+rVV10": 2.01, "HSE06": 2.85}}}}, "lowest_free_path_found": {"search": "PET-MAD relaxed 10 paths, towards 1 reversed state. The one that was kept, by its r²SCAN+rVV10 top, began as the route by the layered hexagonal structure, taken by single columns. It has 22 high summits in PET-MAD, of which r²SCAN+rVV10 refined 1.", "barrier_meV_per_formula_unit": {"r²SCAN+rVV10": 148.2, "r²SCAN": 140.0, "PBEsol": 139.1, "LDA": 149.0, "HSE06": 137.2}, "r²SCAN+rVV10": {"barrier_eV_per_cell": 7.11, "barrier_over_the_lowest_uniform_one": 0.21, "columns_at_the_top": {"under a fifth of the way": 18, "on their way": 1, "over four fifths of the way": 5}}, "top": {"r²SCAN+rVV10": {"a_A": 3.081, "c_A": 5.381, "c_over_a": 1.746, "mean_u": 0.4277, "least_and_most_buckling_of_a_column_A": [-0.74, 0.76], "volume_per_cation_site_A3": 22.12, "by_element": {"Ga": {"coordination": 3.9, "bond_A": 1.906, "bader_charge_e": 1.68}, "N": {"coordination": 3.9, "bond_A": 1.906, "bader_charge_e": -1.68}}, "mean_stress_in_the_plane_GPa": -17.1}, "gap_eV": {"r²SCAN+rVV10": 2.43, "HSE06": 3.36}}}, "changes": {"from": "GaN, as a (0001) film at 0% biaxial strain", "the barrier to uniform reversal by the layered hexagonal structure, in meV per formula unit": {"r²SCAN+rVV10": 134.5, "r²SCAN": 116.5, "PBEsol": 118.0, "LDA": 130.1, "HSE06": 112.7, "methods_agree_on_the_sign": "yes"}, "the barrier on the lowest free path found, in meV per formula unit": {"r²SCAN+rVV10": 20.2, "r²SCAN": 18.6, "PBEsol": 19.0, "LDA": 20.6, "HSE06": 17.7, "methods_agree_on_the_sign": "yes"}, "the polarisation that reverses by the layered hexagonal structure, in μC/cm²": {"r²SCAN+rVV10": 13.1, "r²SCAN": 12.7, "PBEsol": 12.9, "LDA": 13.4, "methods_agree_on_the_sign": "yes"}}, "r²SCAN+rVV10_structure_at_the_top_by_the_layered_hexagonal_structure": {"cell_A": [[9.244, 0.0, 0.0], [0.0, 10.674, 0.0], [0.0, 0.0, 11.736]], "fractional_positions": {"Ga": "0.0275 0.9996 0.9261; 0.1965 0.2562 0.9594; 0.0175 0.1672 0.1566; 0.1752 0.4178 0.2197; 0.9701 0.0060 0.4595; 0.1392 0.2496 0.4266; 0.9915 0.1679 0.7195; 0.1493 0.4172 0.6564; 0.0275 0.4996 0.9261; 0.1965 0.7562 0.9594; 0.0175 0.6672 0.1566; 0.1752 0.9178 0.2197; 0.9701 0.5060 0.4595; 0.1392 0.7496 0.4266; 0.9915 0.6679 0.7196; 0.1493 0.9172 0.6564; 0.3526 0.0007 0.9858; 0.5167 0.2494 0.0281; 0.3440 0.1679 0.2484; 0.5278 0.4171 0.2584; 0.3230 0.9987 0.4365; 0.4922 0.2487 0.4645; 0.3135 0.1660 0.6982; 0.4697 0.4106 0.7245; 0.3526 0.5007 0.9858; 0.5167 0.7494 0.0281; 0.3440 0.6679 0.2484; 0.5278 0.9171 0.2584; 0.3230 0.4987 0.4365; 0.4922 0.7487 0.4645; 0.3135 0.6660 0.6982; 0.4697 0.9106 0.7245; 0.6744 0.9987 0.9646; 0.8438 0.2487 0.9364; 0.6969 0.1608 0.2244; 0.8534 0.4162 0.1980; 0.6498 0.9995 0.5280; 0.8139 0.2505 0.4860; 0.6388 0.1671 0.7589; 0.8225 0.4179 0.7485; 0.6744 0.4987 0.9646; 0.8438 0.7487 0.9364; 0.6969 0.6608 0.2244; 0.8534 0.9162 0.1980; 0.6498 0.4995 0.5280; 0.8138 0.7505 0.4860; 0.6388 0.6671 0.7590; 0.8225 0.9179 0.7485", "N": "0.0208 0.9941 0.1530; 0.1665 0.2483 0.2327; 0.9621 0.1685 0.4156; 0.1433 0.4218 0.4609; 0.0001 0.9983 0.7324; 0.1463 0.2441 0.6531; 0.0233 0.1717 0.9603; 0.2046 0.4185 0.9150; 0.0208 0.4941 0.1530; 0.1665 0.7483 0.2327; 0.9621 0.6685 0.4157; 0.1433 0.9218 0.4609; 0.0001 0.4983 0.7324; 0.1463 0.7441 0.6531; 0.0233 0.6717 0.9602; 0.2046 0.9185 0.9150; 0.3450 0.9928 0.2582; 0.5236 0.2449 0.2239; 0.3220 0.1739 0.4265; 0.5008 0.4184 0.4517; 0.3238 0.0011 0.6638; 0.4617 0.2482 0.7685; 0.3424 0.1656 0.0199; 0.5197 0.4224 0.0309; 0.3450 0.4928 0.2582; 0.5236 0.7449 0.2239; 0.3220 0.6739 0.4265; 0.5008 0.9184 0.4517; 0.3238 0.5011 0.6638; 0.4617 0.7482 0.7685; 0.3424 0.6656 0.0199; 0.5197 0.9224 0.0309; 0.7049 0.9982 0.2678; 0.8433 0.2512 0.1642; 0.6466 0.1724 0.5310; 0.8239 0.4155 0.5196; 0.6430 0.9950 0.7246; 0.8217 0.2427 0.7580; 0.6659 0.1684 0.9520; 0.8446 0.4239 0.9267; 0.7049 0.4982 0.2678; 0.8433 0.7512 0.1642; 0.6466 0.6724 0.5310; 0.8239 0.9155 0.5196; 0.6430 0.4950 0.7246; 0.8217 0.7427 0.7580; 0.6659 0.6684 0.9520; 0.8446 0.9239 0.9267"}}, "notes_on_the_results": {"doubts": ["The single point of the top of the route by the layered hexagonal structure gave no value in RPA."]}, "run_times": ["one route's r²SCAN+rVV10 relaxations and elastic bands in our DFT code, with starts and steps from PET-MAD (96 atoms): 5,288 s on 4 vCPUs (AMD EPYC).", "a search for paths with PET-MAD, and its r²SCAN+rVV10 saddles in our DFT code (96 atoms): 2,442 s on 8 vCPUs (AMD EPYC).", "a search for paths with PET-MAD, and its r²SCAN+rVV10 saddles in our DFT code (96 atoms): 5,354 s on 16 vCPUs (AMD EPYC).", "r²SCAN+rVV10 single points in our DFT code, with a search for lower electronic states and Bader charges (96 atoms): 289 s on 16 vCPUs (Intel Xeon).", "the phases, bands and saddle relaxed again in r²SCAN, in our DFT code, with steps from PET-MAD (96 atoms): 1,016 s on 8 vCPUs (AMD EPYC).", "r²SCAN single points in our DFT code, with a search for lower electronic states (96 atoms): 50 s on 16 vCPUs (AMD EPYC).", "the phases, bands and saddle relaxed again in PBEsol, in our DFT code, with steps from PET-MAD (96 atoms): 552 s on 8 vCPUs (AMD EPYC).", "PBEsol single points in our DFT code, with a search for lower electronic states (96 atoms): 49 s on 16 vCPUs (AMD EPYC).", "the phases, bands and saddle relaxed again in LDA, in our DFT code, with steps from PET-MAD (96 atoms): 511 s on 8 vCPUs (AMD EPYC).", "LDA single points in our DFT code, with a search for lower electronic states (96 atoms): 35 s on 16 vCPUs (AMD EPYC).", "HSE06 single points in our DFT code, with a search for lower electronic states (96 atoms): 26 s on one H200.", "single point with r²SCAN, then the RPA, in our DFT code (4 atoms): 16 s on one H200.", "single points in our DFT code, with no result, 2 runs: 1 s each on one H200.", "r²SCAN+rVV10 single points in our DFT code, with a search for lower electronic states and Berry phases (96 atoms): 239 s on 8 vCPUs (AMD EPYC).", "r²SCAN single points in our DFT code, with a search for lower electronic states and Berry phases (96 atoms): 184 s on 16 vCPUs (AMD EPYC).", "PBEsol single points in our DFT code, with a search for lower electronic states and Berry phases (96 atoms): 176 s on 16 vCPUs (AMD EPYC).", "LDA single points in our DFT code, with a search for lower electronic states and Berry phases (96 atoms): 211 s on 16 vCPUs (Intel Xeon)."]}